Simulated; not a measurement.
{"series": "the step the O vacancy + H₂ → 2 H on its cations, at the O vacancy of β-Ga₂O₃ in a stack of amorphous SiO₂ on β-Ga₂O₃(-201), by its depth at interface 1, β-Ga₂O₃(-201) under amorphous SiO₂", "what_changes": "its depth, and with it the local bonds and strain, which differ from site to site", "about": "These values are gathered from the members' own records, and the series may have further members that aren't given here. A pair of members is compared in the methods that have both. The methods disagree on it if two put it in opposite orders, each by more than any stated margin, and it's otherwise too close to tell if one is within that margin. Signs are counted likewise. A percentage is null where the mean size is within the margin. Agreement between methods doesn't show that they're right.", "quantities": [{"quantity": "the barrier from the start, in eV", "methods_and_checks": ["Plane-wave PAW DFT, with waves that fade out about a cutoff of 510 eV and end at 561, the one k-point (¼, ¼, ¼) and 0.01 eV of Gaussian smearing. A learned potential proposed each route, and r²SCAN and HSE06 each relaxed its ends and its elastic band, unless a member's note says otherwise. The other hybrids are single points on HSE06's path, and the other functionals on r²SCAN's. Each member has its own lowest route, so the partner atoms can differ, as well as what the series changes. A route has a start and an end. Each is this route's own local minimum, with the reactants or the products side by side, and their lowest form can lie well under it. A site alone was relaxed once from the clean stack's structure, with no search for lower forms. Against 10 measured activation energies of H₂'s reaction with dangling bonds and of the H's loss, with zero-point terms, HSE06 was 0.35 eV off on average (16% of their size). That missed our marks, but beat predicting no change between like cases. The others' mean misses were: HISS 0.36 eV (17%), r²SCAN 0.39 eV (18%). At the Si and Ge of a channel, its barriers counted from H₂ in the gas were on average 0.33 eV too low (21%), and its energies to free an H atom 0.48 eV too high (18%). Some of the measured barriers count from H₂ dissolved in the oxide, which could move that first error by 0.1 eV (6%) either way. Those are all in Si, SiGe, SiC or SiO₂, and no other material's, passivant's or step's energy was checked. On amorphous SiO₂ on β-Ga₂O₃(-201): In HSE06 the clean stack has filled states on O up to 0.4 eV over the crystal's valence edge, which can take a hole from a defect."], "members": [{"member": "at a depth of 1.0 Å (O145, which was bonded to three Ga)", "HSE06": 1.84, "HISS": 1.94, "r²SCAN": 1.75, "r²SCAN+rVV10": 1.73, "RPBE": 1.79}, {"member": "at a depth of 1.7 Å (O132, which was bonded to three Ga)", "note": "In r²SCAN the start reacted as it relaxed, so it was relaxed again with Ga57–H251, Ga51–H250 and Ga52–H250 held apart, at about a learned potential's distance. It is no minimum, and energies that count from it depend on that distance.", "HSE06": 0.87, "HISS": 0.93, "r²SCAN": 0.81, "r²SCAN+rVV10": 0.84, "RPBE": 1.0}, {"member": "at a depth of 2.9 Å (O102, which was bonded to four Ga)", "HSE06": 0.46, "HISS": 0.49, "r²SCAN": 0.38, "r²SCAN+rVV10": 0.38, "RPBE": 0.46}, {"member": "at a depth of 6.1 Å (O66, which was bonded to four Ga)", "note": "In HSE06 and r²SCAN the start's H₂ is stretched, so it is bound to the site and not free. In r²SCAN the start lies under 0.03 eV below the top, and so is hardly a minimum.", "HSE06": 0.06, "HISS": 0.06, "r²SCAN": 0.02, "r²SCAN+rVV10": 0.02, "RPBE": 0.05}], "agreement": {"margin": 0.05, "all methods": {"on_each_member's_sign": {"agree": 3, "disagree": 0, "too_close_to_tell": 1}, "on_each_pair's_order": {"agree": 6, "disagree": 0}}, "HISS against HSE06": {"on_each_member's_sign": {"agree": 4, "disagree": 0}, "on_each_pair's_order": {"agree": 6, "disagree": 0}, "mean_difference": 0.0475, "mean_absolute_difference_as_percent_of_the_mean_size": 5.9, "mean_absolute_difference_in_changes_between_members_as_percent_of_their_mean_size": 5.7}, "r²SCAN against HSE06": {"on_each_member's_sign": {"agree": 3, "disagree": 0, "too_close_to_tell": 1}, "on_each_pair's_order": {"agree": 6, "disagree": 0}, "mean_difference": -0.0675, "mean_absolute_difference_as_percent_of_the_mean_size": 8.4, "mean_absolute_difference_in_changes_between_members_as_percent_of_their_mean_size": 3.0}, "r²SCAN+rVV10 against HSE06": {"on_each_member's_sign": {"agree": 3, "disagree": 0, "too_close_to_tell": 1}, "on_each_pair's_order": {"agree": 6, "disagree": 0}, "mean_difference": -0.065, "mean_absolute_difference_as_percent_of_the_mean_size": 8.0, "mean_absolute_difference_in_changes_between_members_as_percent_of_their_mean_size": 4.9}, "RPBE against HSE06": {"on_each_member's_sign": {"agree": 3, "disagree": 0, "too_close_to_tell": 1}, "on_each_pair's_order": {"agree": 6, "disagree": 0}, "mean_difference": 0.0175, "mean_absolute_difference_as_percent_of_the_mean_size": 5.9, "mean_absolute_difference_in_changes_between_members_as_percent_of_their_mean_size": 9.6}}}, {"quantity": "the reverse barrier, in eV", "methods_and_checks": ["Plane-wave PAW DFT, with waves that fade out about a cutoff of 510 eV and end at 561, the one k-point (¼, ¼, ¼) and 0.01 eV of Gaussian smearing. A learned potential proposed each route, and r²SCAN and HSE06 each relaxed its ends and its elastic band, unless a member's note says otherwise. The other hybrids are single points on HSE06's path, and the other functionals on r²SCAN's. Each member has its own lowest route, so the partner atoms can differ, as well as what the series changes. A route has a start and an end. Each is this route's own local minimum, with the reactants or the products side by side, and their lowest form can lie well under it. A site alone was relaxed once from the clean stack's structure, with no search for lower forms. Against 10 measured activation energies of H₂'s reaction with dangling bonds and of the H's loss, with zero-point terms, HSE06 was 0.35 eV off on average (16% of their size). That missed our marks, but beat predicting no change between like cases. The others' mean misses were: HISS 0.36 eV (17%), r²SCAN 0.39 eV (18%). At the Si and Ge of a channel, its barriers counted from H₂ in the gas were on average 0.33 eV too low (21%), and its energies to free an H atom 0.48 eV too high (18%). Some of the measured barriers count from H₂ dissolved in the oxide, which could move that first error by 0.1 eV (6%) either way. Those are all in Si, SiGe, SiC or SiO₂, and no other material's, passivant's or step's energy was checked. On amorphous SiO₂ on β-Ga₂O₃(-201): In HSE06 the clean stack has filled states on O up to 0.4 eV over the crystal's valence edge, which can take a hole from a defect."], "members": [{"member": "at a depth of 1.0 Å (O145, which was bonded to three Ga)", "HSE06": 2.04, "HISS": 2.35, "r²SCAN": 1.93, "r²SCAN+rVV10": 1.9, "RPBE": 1.49}, {"member": "at a depth of 1.7 Å (O132, which was bonded to three Ga)", "note": "In r²SCAN the start reacted as it relaxed, so it was relaxed again with Ga57–H251, Ga51–H250 and Ga52–H250 held apart, at about a learned potential's distance. It is no minimum, and energies that count from it depend on that distance.", "HSE06": 2.05, "HISS": 2.32, "r²SCAN": 1.95, "r²SCAN+rVV10": 1.94, "RPBE": 1.64}, {"member": "at a depth of 2.9 Å (O102, which was bonded to four Ga)", "HSE06": 1.49, "HISS": 1.74, "r²SCAN": 1.41, "r²SCAN+rVV10": 1.4, "RPBE": 1.05}, {"member": "at a depth of 6.1 Å (O66, which was bonded to four Ga)", "note": "In HSE06 and r²SCAN the start's H₂ is stretched, so it is bound to the site and not free. In r²SCAN the start lies under 0.03 eV below the top, and so is hardly a minimum.", "HSE06": 1.69, "HISS": 2.04, "r²SCAN": 1.63, "r²SCAN+rVV10": 1.62, "RPBE": 1.17}], "agreement": {"margin": 0.05, "all methods": {"on_each_member's_sign": {"agree": 4, "disagree": 0}, "on_each_pair's_order": {"agree": 5, "disagree": 0, "too_close_to_tell": 1}}, "HISS against HSE06": {"on_each_member's_sign": {"agree": 4, "disagree": 0}, "on_each_pair's_order": {"agree": 5, "disagree": 0, "too_close_to_tell": 1}, "mean_difference": 0.295, "mean_absolute_difference_as_percent_of_the_mean_size": 16.2, "mean_absolute_difference_in_changes_between_members_as_percent_of_their_mean_size": 16.7}, "r²SCAN against HSE06": {"on_each_member's_sign": {"agree": 4, "disagree": 0}, "on_each_pair's_order": {"agree": 5, "disagree": 0, "too_close_to_tell": 1}, "mean_difference": -0.0875, "mean_absolute_difference_as_percent_of_the_mean_size": 4.8, "mean_absolute_difference_in_changes_between_members_as_percent_of_their_mean_size": 8.4}, "r²SCAN+rVV10 against HSE06": {"on_each_member's_sign": {"agree": 4, "disagree": 0}, "on_each_pair's_order": {"agree": 5, "disagree": 0, "too_close_to_tell": 1}, "mean_difference": -0.102, "mean_absolute_difference_as_percent_of_the_mean_size": 5.6, "mean_absolute_difference_in_changes_between_members_as_percent_of_their_mean_size": 11.3}, "RPBE against HSE06": {"on_each_member's_sign": {"agree": 4, "disagree": 0}, "on_each_pair's_order": {"agree": 5, "disagree": 0, "too_close_to_tell": 1}, "mean_difference": -0.48, "mean_absolute_difference_as_percent_of_the_mean_size": 26.4, "mean_absolute_difference_in_changes_between_members_as_percent_of_their_mean_size": 24.6}}}, {"quantity": "the reaction energy, in eV", "methods_and_checks": ["Plane-wave PAW DFT, with waves that fade out about a cutoff of 510 eV and end at 561, the one k-point (¼, ¼, ¼) and 0.01 eV of Gaussian smearing. A learned potential proposed each route, and r²SCAN and HSE06 each relaxed its ends and its elastic band, unless a member's note says otherwise. The other hybrids are single points on HSE06's path, and the other functionals on r²SCAN's. Each member has its own lowest route, so the partner atoms can differ, as well as what the series changes. A route has a start and an end. Each is this route's own local minimum, with the reactants or the products side by side, and their lowest form can lie well under it. A site alone was relaxed once from the clean stack's structure, with no search for lower forms. Against 10 measured activation energies of H₂'s reaction with dangling bonds and of the H's loss, with zero-point terms, HSE06 was 0.35 eV off on average (16% of their size). That missed our marks, but beat predicting no change between like cases. The others' mean misses were: HISS 0.36 eV (17%), r²SCAN 0.39 eV (18%). At the Si and Ge of a channel, its barriers counted from H₂ in the gas were on average 0.33 eV too low (21%), and its energies to free an H atom 0.48 eV too high (18%). Some of the measured barriers count from H₂ dissolved in the oxide, which could move that first error by 0.1 eV (6%) either way. Those are all in Si, SiGe, SiC or SiO₂, and no other material's, passivant's or step's energy was checked. On amorphous SiO₂ on β-Ga₂O₃(-201): In HSE06 the clean stack has filled states on O up to 0.4 eV over the crystal's valence edge, which can take a hole from a defect."], "members": [{"member": "at a depth of 1.0 Å (O145, which was bonded to three Ga)", "HSE06": -0.2, "HISS": -0.41, "r²SCAN": -0.19, "r²SCAN+rVV10": -0.16, "RPBE": 0.3}, {"member": "at a depth of 1.7 Å (O132, which was bonded to three Ga)", "note": "In r²SCAN the start reacted as it relaxed, so it was relaxed again with Ga57–H251, Ga51–H250 and Ga52–H250 held apart, at about a learned potential's distance. It is no minimum, and energies that count from it depend on that distance.", "HSE06": -1.18, "HISS": -1.39, "r²SCAN": -1.14, "r²SCAN+rVV10": -1.11, "RPBE": -0.64}, {"member": "at a depth of 2.9 Å (O102, which was bonded to four Ga)", "HSE06": -1.03, "HISS": -1.24, "r²SCAN": -1.03, "r²SCAN+rVV10": -1.02, "RPBE": -0.59}, {"member": "at a depth of 6.1 Å (O66, which was bonded to four Ga)", "note": "In HSE06 and r²SCAN the start's H₂ is stretched, so it is bound to the site and not free. In r²SCAN the start lies under 0.03 eV below the top, and so is hardly a minimum.", "HSE06": -1.63, "HISS": -1.98, "r²SCAN": -1.61, "r²SCAN+rVV10": -1.61, "RPBE": -1.12}], "agreement": {"margin": 0.05, "all methods": {"on_each_member's_sign": {"agree": 3, "disagree": 1}, "on_each_pair's_order": {"agree": 5, "disagree": 0, "too_close_to_tell": 1}}, "HISS against HSE06": {"on_each_member's_sign": {"agree": 4, "disagree": 0}, "on_each_pair's_order": {"agree": 6, "disagree": 0}, "mean_difference": -0.245, "mean_absolute_difference_as_percent_of_the_mean_size": 24.3, "mean_absolute_difference_in_changes_between_members_as_percent_of_their_mean_size": 9.5}, "r²SCAN against HSE06": {"on_each_member's_sign": {"agree": 4, "disagree": 0}, "on_each_pair's_order": {"agree": 6, "disagree": 0}, "mean_difference": 0.0175, "mean_absolute_difference_as_percent_of_the_mean_size": 1.7, "mean_absolute_difference_in_changes_between_members_as_percent_of_their_mean_size": 2.9}, "r²SCAN+rVV10 against HSE06": {"on_each_member's_sign": {"agree": 4, "disagree": 0}, "on_each_pair's_order": {"agree": 6, "disagree": 0}, "mean_difference": 0.035, "mean_absolute_difference_as_percent_of_the_mean_size": 3.5, "mean_absolute_difference_in_changes_between_members_as_percent_of_their_mean_size": 4.5}, "RPBE against HSE06": {"on_each_member's_sign": {"agree": 3, "disagree": 1}, "on_each_pair's_order": {"agree": 5, "disagree": 0, "too_close_to_tell": 1}, "mean_difference": 0.497, "mean_absolute_difference_as_percent_of_the_mean_size": 49.3, "mean_absolute_difference_in_changes_between_members_as_percent_of_their_mean_size": 7.0}}}, {"quantity": "the top's height over the separated reactants, with the site neutral, any molecule in the gas and any carrier at the band edge of β-Ga₂O₃, in eV", "methods_and_checks": ["Plane-wave PAW DFT, with waves that fade out about a cutoff of 510 eV and end at 561, the one k-point (¼, ¼, ¼) and 0.01 eV of Gaussian smearing. A learned potential proposed each route, and r²SCAN and HSE06 each relaxed its ends and its elastic band, unless a member's note says otherwise. The other hybrids are single points on HSE06's path, and the other functionals on r²SCAN's. Each member has its own lowest route, so the partner atoms can differ, as well as what the series changes. A route has a start and an end. Each is this route's own local minimum, with the reactants or the products side by side, and their lowest form can lie well under it. A site alone was relaxed once from the clean stack's structure, with no search for lower forms. Against 10 measured activation energies of H₂'s reaction with dangling bonds and of the H's loss, with zero-point terms, HSE06 was 0.35 eV off on average (16% of their size). That missed our marks, but beat predicting no change between like cases. The others' mean misses were: HISS 0.36 eV (17%), r²SCAN 0.39 eV (18%). At the Si and Ge of a channel, its barriers counted from H₂ in the gas were on average 0.33 eV too low (21%), and its energies to free an H atom 0.48 eV too high (18%). Some of the measured barriers count from H₂ dissolved in the oxide, which could move that first error by 0.1 eV (6%) either way. Those are all in Si, SiGe, SiC or SiO₂, and no other material's, passivant's or step's energy was checked. On amorphous SiO₂ on β-Ga₂O₃(-201): In HSE06 the clean stack has filled states on O up to 0.4 eV over the crystal's valence edge, which can take a hole from a defect."], "members": [{"member": "at a depth of 1.0 Å (O145, which was bonded to three Ga)", "HSE06": 1.95, "HISS": 2.01, "r²SCAN": 1.8, "r²SCAN+rVV10": 1.68, "RPBE": 2.13}, {"member": "at a depth of 1.7 Å (O132, which was bonded to three Ga)", "note": "In r²SCAN the start reacted as it relaxed, so it was relaxed again with Ga57–H251, Ga51–H250 and Ga52–H250 held apart, at about a learned potential's distance. It is no minimum, and energies that count from it depend on that distance.", "HSE06": 2.25, "HISS": 2.21, "r²SCAN": 2.11, "r²SCAN+rVV10": 2.02, "RPBE": 2.66}, {"member": "at a depth of 6.1 Å (O66, which was bonded to four Ga)", "note": "In HSE06 and r²SCAN the start's H₂ is stretched, so it is bound to the site and not free. In r²SCAN the start lies under 0.03 eV below the top, and so is hardly a minimum.", "HSE06": 2.39, "HISS": 2.61, "r²SCAN": 2.23, "r²SCAN+rVV10": 2.15, "RPBE": 2.3}], "agreement": {"margin": 0.05, "all methods": {"on_each_member's_sign": {"agree": 3, "disagree": 0}, "on_each_pair's_order": {"agree": 2, "disagree": 1}}, "HISS against HSE06": {"on_each_member's_sign": {"agree": 3, "disagree": 0}, "on_each_pair's_order": {"agree": 3, "disagree": 0}, "mean_difference": 0.08, "mean_absolute_difference_as_percent_of_the_mean_size": 4.9, "mean_absolute_difference_in_changes_between_members_as_percent_of_their_mean_size": 59.1}, "r²SCAN against HSE06": {"on_each_member's_sign": {"agree": 3, "disagree": 0}, "on_each_pair's_order": {"agree": 3, "disagree": 0}, "mean_difference": -0.15, "mean_absolute_difference_as_percent_of_the_mean_size": 6.8, "mean_absolute_difference_in_changes_between_members_as_percent_of_their_mean_size": 4.5}, "r²SCAN+rVV10 against HSE06": {"on_each_member's_sign": {"agree": 3, "disagree": 0}, "on_each_pair's_order": {"agree": 3, "disagree": 0}, "mean_difference": -0.247, "mean_absolute_difference_as_percent_of_the_mean_size": 11.2, "mean_absolute_difference_in_changes_between_members_as_percent_of_their_mean_size": 9.1}, "RPBE against HSE06": {"on_each_member's_sign": {"agree": 3, "disagree": 0}, "on_each_pair's_order": {"agree": 2, "disagree": 1}, "mean_difference": 0.167, "mean_absolute_difference_as_percent_of_the_mean_size": 10.3, "mean_absolute_difference_in_changes_between_members_as_percent_of_their_mean_size": 113.6}}}]}